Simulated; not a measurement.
{"formula": "W3CoB3", "space_group": "Cmcm", "property": "relaxed structure and formation energy", "method": {"name": "r²SCAN", "program": "our DFT code", "known_error": "On alloys and other crystals with few anions or none in our tests, it missed measured formation enthalpies by 0.05 eV per atom and volumes by 1.5% on average."}, "notes": ["A learned potential took the relaxation's first steps, and DFT finished it. No distortion of lower symmetry was looked for, except any that an order of spins or orbitals brings, so the crystal may be unstable against one.", "The values with spin–orbit coupling rest on a further run, with no atom moved. All the others leave it out. In our tests on six compounds, our DFT code and VASP differed by 0.01 eV per atom on average in the coupling's effect on the formation energy.", "The hull is built from a list of measured and predicted phases of these elements, in the same method. Most of those were relaxed by a learned potential and then loosely by DFT, which in a few left the potential's cell as it was.", "In our tests the cohesive energies of 22 transition metals missed by 0.4 eV per atom on average, and a compound carries its elements' errors in proportion.", "The states at the Fermi level are averaged over about 0.1 eV.", "A label such as W1 counts that element's sites, in the structure's order.", "The formation energy is relative to bcc W, ferromagnetic fcc Co (lower in r²SCAN than its usual form) and α-rhombohedral B.", "Our list of phases has no other structure of this formula, so none was compared.", "r²SCAN puts the magnetic metals Cr, Fe and Co too low in energy beside many of their compounds, so one that has been made can seem unstable, most of all where that element is among its competing phases. In our tests, the formation energies of CoSb, Co₂P, Zr₂Co, HfCo₂, FeGe, FeSi and Cr₃Si lay about 0.1 to 0.2 eV per atom above measured ones, but those of Pt's alloys with Cr or Fe (CrPt₃, FePt, FePt₃ and Fe₃Pt) lay about as far below."], "structure": {"cell": {"a": 3.167, "b": 8.412, "c": 10.727}, "sites": [["W", "4c", 0, 0.0013, 0.25], ["W", "8f", 0, 0.2885, 0.1064], ["Co", "4a", 0, 0, 0], ["B", "4c", 0, 0.7083, 0.25], ["B", "8f", 0, 0.4153, 0.6023]], "relaxed_in": "r²SCAN", "before_relaxation": {"source": "a measured one from the Crystallography Open Database", "space_group": "Cmcm", "cell": {"a": 3.173, "b": 8.422, "c": 10.728}, "sites": [["W", "4c", 0, 0, 0.25], ["W", "8f", 0, 0.2899, 0.1064], ["Co", "4a", 0, 0, 0], ["B", "4c", 0, 0.7047, 0.25], ["B", "8f", 0, 0.4071, 0.6136]]}}, "values": {"formation_energy_eV_per_atom": -0.424, "energy_above_hull_meV_per_atom": 0, "cohesive_energy_eV_per_atom": 7.17, "band_gap_eV": 0.0, "states_at_fermi_level_per_eV_per_atom": 0.38, "unenhanced_sommerfeld_coefficient_mJ_per_K2_per_mol_of_atoms": 0.9, "density_g_per_cm3": 14.94, "volume_Å3_per_atom": 10.21, "magnetic_order": "none", "formation_energy_with_spin_orbit_eV_per_atom": -0.409, "band_gap_with_spin_orbit_eV": 0.0, "states_at_fermi_level_with_spin_orbit_per_eV_per_atom": 0.37, "dimensions_of_bonding": 3, "is_polar": false, "nearest_neighbours_Å": {"B–B": 1.9, "Co–B": 2.05, "W–B": 2.31}, "neighbours": {"W1": "7 B (6 at 2.35 and 1 at 2.46 Å), 2 Co at 2.68 Å and 8 W (4 at 2.84, 2 at 2.87 and 2 at 3.17 Å)", "W2": "6 B at 2.31 to 2.49 Å, 3 Co (2 at 2.64 and 1 at 2.68 Å) and 8 W at 2.84 to 3.17 Å", "Co": "4 B at 2.05 Å and 8 W (4 at 2.64 and 4 at 2.68 Å)", "B1": "2 B at 1.90 Å (113° apart) and 7 W (4 at 2.31, 2 at 2.35 and 1 at 2.46 Å)", "B2": "1 B at 1.90 Å, 2 Co at 2.05 Å and 6 W at 2.33 to 2.49 Å"}, "shortest_distances_of_other_pairs_Å": {"Co–Co": 3.17}, "lowest_mixture_of_other_formulas": [{"formula": "W2CoB2", "space_group": "Immm", "share_of_atoms": 0.714, "formation_energy_eV_per_atom": -0.425, "structure_is_from": "the Materials Project"}, {"formula": "WB", "space_group": "I4_1/amd", "share_of_atoms": 0.286, "formation_energy_eV_per_atom": -0.379, "structure_is_from": "the Materials Project"}], "energy_above_that_mixture_meV_per_atom": -12}, "measured": ["Measured at an unlisted temperature: a = 3.173 Å, b = 8.422 Å and c = 10.728 Å (Monatshefte für Chemie 100, 844, 1969; COD 1510898). The relaxed volume is 0.3% smaller. In the measured cell, the relaxed fractional coordinates put every atom within 0.14 Å of its measured place.", "Measured: volume 10.24 Å³/atom (diffraction)."], "notes_on_the_results": {"notes": ["The relaxed crystal is itself among the listed phases, one from the Materials Project, and the Materials Project or the COD lists a sample in its space group.", "No lower state came from starting with parallel or opposed spins."]}, "run_times": {"relaxation_and_ground_state": ["Our DFT code, r²SCAN single point, 2 runs (14 atoms): 8 s (288 k-points, light settings) and 20 s (80 k-points, spin-polarised) on 4 vCPUs (AMD EPYC).", "Our DFT code, r²SCAN single point, 9 runs: from 9 s (14 atoms, 648 k-points) to 89 s (28 atoms, 144 k-points, spin-polarised, light settings) on 16 vCPUs, summing to 5.7 min.", "Our DFT code, r²SCAN relaxation (14 atoms, 288 k-points, 6 steps): 32 s on 16 vCPUs (AMD EPYC).", "Our DFT code, r²SCAN single point with band energies (14 atoms, 324 k-points, bands at 269 k-points): 21 s on 16 vCPUs (AMD EPYC).", "Our DFT code, r²SCAN single point with density of states (14 atoms, 180 k-points, 1,440-point k-mesh for the density of states): 10 s on 16 vCPUs (AMD EPYC).", "Our DFT code, r²SCAN+SOC single point with density of states (14 atoms, 180 k-points, 1,440-point k-mesh for the density of states): 2.4 min on 16 vCPUs (AMD EPYC).", "Together these used 2.5 vCPU-hours."]}}